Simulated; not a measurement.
{"material": "amorphous Si₆₅Ba₃₅ oxynitride with 55% N", "nominal_atomic_percent": {"Ba": 15.26, "N": 31.03, "O": 25.38, "Si": 28.33}, "how_its_cells_were_made": "The learned potential PET-MAD-S 1.6 cooled 6 melts of about 102 atoms (starting temperature 3400 to 4200 K) at 76 to 93 K/ps, with its pressure corrected to DFT's, to 45% of their starting temperature, and then to 300 K in a few ps. VASP, in r²SCAN+rVV10 without spin, then relaxed each glass's atoms and volume at 0 K. Springs kept the hot anions from pairing. So fast a quench leaves more disorder than a real glass has, and the composition may really crystallise or unmix.", "cells": 6, "density": {"method": "The volume that VASP's r²SCAN+rVV10 gave after the learned potential's quench.", "known_error": "It was 4% from the measured density (root mean square) in 45 oxide glasses and dense films.", "g_per_cm3": 4.05}, "thermal_conductivity": {"method": "Calculated by the harmonic theory of Allen and Feldman, in r²SCAN+rVV10 without spin, by our plane-wave PAW DFT code. That relaxed each cell's atoms again at its volume, to 0.003 eV/Å, and found its force constants by perturbation theory, at 500 eV and Γ. They were interpolated to 4×4×4 wavevectors, with the long-ranged forces of the Born charges. A mode's diffusivity sums its couplings to the others by the heat flux, and we gave that sum's delta function a Gaussian's standard deviation of 1.3 to 1.4 meV, which is four spacings of the lower half of the modes. The modes have Bose–Einstein statistics, and the structure is frozen at every temperature. Anharmonicity, the long free paths of sound waves, any electrons' heat and a film's interfaces are left out.", "known_error": "It usually reads low, and it failed its check on films. For about 55 bulk oxide glasses at room temperature, it gave a median 0.8 of the measured value, and 0.65 to 1.1 for eight in ten. About a quarter of those were measured as diffusivities, which we multiplied by our own heat capacities. For 19 oxide and nitride films the median was 0.8 too, but that range was 0.5 to 1.6, and it predicted the changes between one laboratory's films no better than assuming none. In–Zn and In–Ga–Zn oxides read 0.45 to 0.75, and no oxide of Hf or Zr could be checked. Other temperatures are nearly unchecked, and the cold values can be much lower still, as Si₃N₄'s was at 100 K.", "numerical_tests": "In tests on three to fourteen oxide cells each, other k-points, a higher cutoff or HSE06 moved the value at 300 K by under 2%. Twice the atoms moved Al₂O₃'s by 2%, and SiO₂'s by −1 ± 8%. VASP's force constants, with our own sum, agreed within 3% in two cells.", "cautions": ["Some of these results are doubtful; see the notes after them."], "at_300_k_w_per_m_k": 0.583, "its_standard_error_over_the_cells": 0.01, "by_cell_at_300_k_w_per_m_k": {"1": 0.575, "2": 0.572, "3": 0.627, "4": 0.539, "5": 0.587, "6": 0.597}, "thermal_diffusivity_at_300_k_mm2_per_s": 0.328, "by_temperature_w_per_m_k": {"100 K": 0.289, "150 K": 0.398, "200 K": 0.479, "250 K": 0.538, "300 K": 0.583, "400 K": 0.643, "500 K": 0.68, "600 K": 0.704}, "notes_on_the_results": {"cautions": ["In cell 2, some interpolated modes away from Γ are imaginary, and are left out."]}}, "minimum_thermal_conductivity": {"method": "Cahill and Pohl's formula, for comparison, with the speeds of sound from Voigt's averages of VASP's r²SCAN+rVV10 elastic constants. For those a learned potential proposed how the ions follow a strain.", "known_error": "For about 75 oxides and nitrides, the value at 300 K was a median 1.0 times the measured one, and 0.7 to 1.6 for eight in ten. Such cells' Young's moduli average about a fifth under the measured ones, so the speeds are probably a tenth low.", "longitudinal_and_transverse_speeds_km_per_s": [5.33, 2.96], "at_300_k_w_per_m_k": 0.91, "at_high_temperature_w_per_m_k": 1.0}, "thermodynamics": {"method": "Our harmonic sums over the same r²SCAN+rVV10 modes of our DFT code, at constant volume.", "known_error": "They weren't checked against measurements. They leave out anharmonicity, expansion, the glass transition and the configurational entropy.", "heat_capacity_j_per_g_k": {"100 K": 0.185, "150 K": 0.267, "200 K": 0.335, "250 K": 0.391, "300 K": 0.438, "400 K": 0.506, "500 K": 0.55, "600 K": 0.58}, "vibrational_entropy_at_300_k_j_per_k_and_mole_of_atoms": 18.0, "zero_point_energy_mev_per_atom": 88.3}, "vibrations": {"method": "Our sums over the same harmonic r²SCAN+rVV10 modes and Allen–Feldman diffusivities of our DFT code, with the cells pooled. A participation ratio is 1 where all atoms share a mode's energy equally.", "known_error": "They weren't checked against measurements. In four cells of various glasses, VASP's wavenumbers agreed within about 5 cm⁻¹ (root mean square). So small a cell describes the lowest band poorly, and overstates a localised mode's participation ratio.", "columns": ["per cent of the modes", "their mean diffusivity in mm²/s", "per cent of the conductivity at 300 K", "their mean participation ratio at Γ", "per cent of the infrared intensity at Γ, by the Born charges of every cell"], "by_wavenumber_per_cm": {"0 to 100": [12.3, 0.405, 22.9, 0.12, 1.2], "100 to 200": [13.1, 0.379, 22.1, 0.31, 4.9], "200 to 300": [11.3, 0.377, 17.6, 0.4, 2.2], "300 to 400": [12.0, 0.343, 15.2, 0.4, 3.6], "400 to 500": [11.0, 0.311, 11.0, 0.39, 8.3], "500 to 600": [6.4, 0.228, 4.0, 0.33, 5.1], "600 to 700": [6.3, 0.161, 2.2, 0.24, 5.4], "700 to 800": [6.6, 0.158, 1.8, 0.22, 12.6], "800 to 900": [6.8, 0.14, 1.3, 0.17, 19.9], "900 to 1000": [6.7, 0.179, 1.2, 0.14, 19.4], "1000 to 1100": [4.9, 0.177, 0.7, 0.09, 11.2], "1100 to 1200": [2.1, 0.09, 0.1, 0.05, 4.9], "1200 to 1300": [0.4, 0.043, 0.0, 0.02, 1.1], "1300 to 1400": [0.1, 0.013, 0.0, 0.02, 0.2]}}, "dielectric_response": {"method": "Perturbation theory in r²SCAN+rVV10 by our DFT code, on a shifted 2×2×2 mesh, with the ions' part from the harmonic modes at Γ. One soft mode can dominate that part in a cell, so these are medians over every cell.", "known_error": "These weren't themselves checked against measurements. In 356 oxide cells both constants were a median 2% above those of a method in VASP, whose static constant erred by about 25% against measured oxides. That one was 1.6 to 1.8 times too high for five of nine films with much La or Zr, and only 0.4 to 0.6 of the four highest measured constants, those of Nb₂O₅, SrTa₂O₆, LaLuO₃ and a bismuth borate.", "electronic_dielectric_constant": 3.51, "static_dielectric_constant": 11.8, "mean_born_charges_e": {"Ba": 2.68, "N": -2.35, "O": -2.05, "Si": 2.96}}, "run_times": ["r²SCAN+rVV10 relaxation, perturbation theory with a field and Allen–Feldman sums in our DFT code, 6 runs (97 to 103 atoms): 407 to 566 s each on 16 vCPUs (AMD EPYC)."]}